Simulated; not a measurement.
{"fragment": "Zr(CH3O)", "formula": "ZrCH3O", "face": "ZrSi₂(021)", "about": "Part of a network of reactions for the thermal atomic layer deposition of ZrSi2 on itself. The slab was cut from the crystal at rev-vdW-DF2's lattice (a = 3.698, b = 14.789, c = 3.674 Å), and is 8.9 Å thick, with its lowest 56% of atoms held and Si outermost. In rev-vdW-DF2 it had the lowest surface energy, by only 2.8%, of 36 endings of 9 low-index faces that aren't polar, each in its smallest cell, at chemical potentials midway between those of the film's equilibria with its two neighbouring solids. In rev-vdW-DF2's tests of this slab with Cl, CO and an adatom, a finer k-mesh than the energies' moved an energy of adsorption by up to 0.02 eV (1.3%), a wider cell (where the site was the same) by 0.03 eV (2.3%), and more held layers by 0.10 eV (7.1%), where the percentages are of those energies' mean size. By rev-vdW-DF2's static energies this ending would take up more Si even at the film's Si-poor limit, so a lone fragment here binds to a face that would probably be partly covered.", "method": "Plane-wave PAW DFT. rev-vdW-DF2 made the structures and vibrations, from starts that learned potentials proposed, and r²SCAN+rVV10, optB88-vdW and RPBE are single points on those structures. optB88-vdW is close kin to rev-vdW-DF2, so their agreement shows little, and RPBE has no dispersion, so it binds large fragments too weakly. A star marks what is adsorbed. Each fragment is alone in its cell on a clean face, where a film that grows is crowded and rough. Energies are electronic, with no zero-point energy unless they say so. The slab is Zr18Si36, with its lowest 30 atoms held, in a cell of 0.92 nm² by 27.5 Å, with a dipole correction. Its k-mesh is 2×2 shifted for structures and 3×3 for energies, which are extrapolated from a Gaussian smearing of 0.2 eV. Each energy had a search for lower electronic states. rev-vdW-DF2's also tested for a magnet, and the other methods have spin only where it found one. Free molecules and solids were relaxed in rev-vdW-DF2 too, in cells and meshes of their own, and each method has one cutoff for them and the slab. Atoms count as bonded within 1.22 times the sum of their covalent radii plus 0.1 Å, and hollows of different stacking aren't told apart. Wavenumbers are with the slab held still, so by the reduced mass the stretch of a bond to one of its atoms is too low, by up to about half where that atom is much the lighter.", "search": "The learned potential PET-MAD relaxed 112 starts, which were made by docking it at random sites. It then tried 64 changes to the lowest. Another learned potential relaxed 144 more starts. DFT relaxed 5 of the proposed structures.", "known_errors": ["Against 9 binding energies of H, O and small molecules on Ru, Rh and Ir, derived from measurements, the mean absolute error was 0.33 eV (29% of the mean size) in rev-vdW-DF2, 0.49 (43%) in r²SCAN+rVV10, 0.33 (29%) in optB88-vdW and 0.29 (25%) in RPBE. In rev-vdW-DF2, all of them were too strong. RPBE's error is mostly that of NH₃ and two alkanes, which it binds too weakly or not at all. In rev-vdW-DF2, 7 differences between them of over 0.2 eV (0.61 on average) were 25% off, and 100% had the right sign. So rev-vdW-DF2 missed our pass mark (0.2 eV and 25%, with differences under 50% off and 85% right in sign). Trends between faces are barely tested. No measured case had a halogen, a precursor or a large ligand, or was on Mo or a compound.", "In all 26 whole reactions that were checked against tabulated enthalpies (of metal halides, carbonyls and RuO₄), all four methods put the way from the gaseous precursor to the film too far uphill, by a mean 1.6 to 1.9 eV a molecule (47% to 57% of the mean size). Their spread doesn't show this error, and how it's shared among the steps is unknown.", "A random 75 early fragments were searched again, about three times as hard and from another seed. In rev-vdW-DF2 that found a state over 0.1 eV lower (3% of a mean formation energy) in 6 of them, by at most 0.8 eV. The larger ones among them had had about 50 to 65 starts on PET-MAD, where later ones have 112."], "formation_energy_eV": {"reaction": "Zr(solid) + CH4(g) + H2O(g) → Zr(CH3O)* + 1.5 H2(g)", "rev-vdW-DF2": -1.36, "r²SCAN+rVV10": -1.43, "optB88-vdW": -1.42, "RPBE": -0.99, "range": "0.44 eV, 34% of their mean size (0.07 eV without RPBE)", "signs": "agree"}, "in_rev-vdW-DF2": {"bonded": "Zr to 4 Si and 2 Zr", "bonds_to_the_slab_Å": {"Zr1–Si(s)": [2.67, 2.67, 2.89, 3.13], "Zr1–Zr(s)": [3.13, 3.13]}, "own_bonds_Å": {"C2–H3": 1.1, "C2–H4": 1.1, "C2–H5": 1.1, "Zr1–O6": 1.92, "C2–O6": 1.41}, "bader_charge_e": 0.96, "bader_charges_e": {"Zr1": 1.54, "C2": 0.54, "H3": 0.02, "H4": 0.02, "H5": 0.02, "O6": -1.17}, "work_function_eV": {"clean": 4.95, "with_it": 4.25}, "d_band_centre_of_the_bonded_atoms_when_clean_eV": 1.31, "largest_move_of_a_slab_atom_Å": 0.16, "wavenumbers_cm-1": "9i 38 39 111 128 136 187 198 493 1129 1136 1138 1426 1439 1441 2916 2980 2984", "structure_Å": "Zr1 0.00 0.00 0.85; C2 -0.77 0.52 4.04; H3 -0.99 -0.41 4.58; H4 0.02 1.07 4.57; H5 -1.68 1.14 4.01; O6 -0.35 0.24 2.72; Si(s) 0.45 -0.31 -1.99; Zr(s) -2.25 -0.83 -1.16; Zr(s) -0.08 2.40 -1.16; Si(s) 2.21 0.85 -0.38; Si(s) 0.05 -2.37 -0.38; Si(s) -2.51 1.68 0.04"}, "run_times": ["a search for a fragment's poses with the learned potential PET-MAD (60 atoms): 310 s on 16 vCPUs (Intel Xeon).", "relaxations with a learned potential, and not DFT (60 atoms): 21 s on one shared H100.", "rev-vdW-DF2 relaxation of a slab, 6 runs (54 to 60 atoms): 18 to 272 s each on 16 vCPUs (AMD EPYC, Intel Xeon).", "rev-vdW-DF2 single point on a slab, with a search for lower electronic states, 3 runs (54 to 60 atoms): 10 to 330 s each on 16 vCPUs (AMD EPYC, Intel Xeon).", "r²SCAN+rVV10 single point on a slab, with a search for lower electronic states, 2 runs (54 to 60 atoms): 77 to 227 s each on 16 vCPUs (AMD EPYC, Intel Xeon).", "optB88-vdW single point on a slab, with a search for lower electronic states, 2 runs (54 to 60 atoms): 53 to 75 s each on 16 vCPUs (Intel Xeon).", "RPBE single point on a slab, with a search for lower electronic states, 2 runs (54 to 60 atoms): 42 to 54 s each on 16 vCPUs (Intel Xeon).", "rev-vdW-DF2 force constants of an adsorbate by finite differences in the DFT code (60 atoms): 408 s on 16 vCPUs (AMD EPYC)."]}